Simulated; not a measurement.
{"formula": "EuO", "space_group": "Fm-3m", "property": "the elastic constants, and the bulk, shear and Young's moduli", "method": {"name": "small strains, starting from the crystal as relaxed in BEEF-vdW", "program": "VASP 6.6.1", "run_in": "BEEF-vdW", "as_run": ["VASP strained the relaxed crystal, in BEEF-vdW."], "in_general": "The cell is strained slightly along each independent direction, its atoms are relaxed, and the elastic constants are read from the stresses, in the ground state's own method and magnetic order. The moduli are Hill's means for a dense polycrystal at 0 K. They say how a perfect crystal gives at first, and nothing of when it yields or breaks. Our DFT code, VASP or ABINIT gives the forces and stresses, and our own scripts fit the constants to them. Outside our DFT code they also relax the atoms, and they correct VASP's stress for its cutoff.", "caveats": ["The ground state's runs didn't search the filling of the open d or f shell, so a state of lower energy, perhaps with a gap, may have been missed."]}, "notes": ["VASP strained the relaxed crystal, in BEEF-vdW."], "structure": {"cell": {"a": 5.132}, "sites": [["Eu", "4a", 0, 0, 0], ["O", "4b", 0.5, 0.5, 0.5]], "relaxed_in": "BEEF-vdW", "starting_structure": "a measured one from the Crystallography Open Database"}, "values": {"bulk_modulus_in_GPa": 90, "shear_modulus_in_GPa": 59, "Young's_modulus_in_GPa": 146}, "notes_on_the_results": {"notes": ["Elastic constants in GPa (atoms relaxed under strains of about 2%): C₁₁ = 183, C₁₂ = 44.0, C₄₄ = 53.1.", "A polycrystal, by Hill's mean: bulk modulus 90.3 GPa, shear modulus 59.1 GPa, Young's modulus 146 GPa, Poisson's ratio 0.23."]}, "run_times": {"this_calculation": ["The learned potential PET-OMat, finite-difference Hessian to precondition DFT's relaxation, 3 runs (2 atoms): 1 s each on 4 vCPUs (AMD EPYC), summing to 3 s.", "VASP, BEEF-vdW relaxation in a fixed cell for the elastic constants, 3 runs (2 atoms, 23×23×23 k-mesh, spin-polarised, 1 step): 73 s to 6.0 min each on 16 vCPUs (Intel Xeon), summing to 13 min.", "Together these used 3.4 vCPU-hours."]}}